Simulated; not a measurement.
{"film": "amorphous In–Zn oxide (In:Zn = 1:2)", "defect": "one H in an oxygen vacancy", "method": "Plane-wave PAW DFT in VASP 6.6.1, with the potentials In_d, Ga_d_GW, Zn, O and H, at 450 eV, in a periodic amorphous cell of about 72 metal atoms, made self-consistent at the one k-point (¼, ¼, ¼). Each run begins with a rough one in PBEsol, which in a charged cell gives a BRMIX warning, as it starts from neutral atoms. Every run is a single point at a structure that r²SCAN relaxed in our DFT code, in a cell that a learned potential had quenched. A defect's structure is a minimum from a search about one site. It needn't be the lowest there, nor its charge the stable one. The cell has one defect for about 100 O, and a uniform background cancels any charge. Its O are matched to the perfect film's by the least movement, which also names any vacant site, and a distance from the defect is from the nearest of that site and its H. r²SCAN and LAK are meta-GGAs, and HSE06 is a screened hybrid. A shift is a core electron's binding energy, as XPS sees it, less its element's mean in the perfect cell. An initial-state shift has no hole, and is that of the depth of r²SCAN's 1s level, for the metals too. A shift with the hole comes from the cost in total energy of taking an electron from one atom's O 1s, In 3d, Ga 2p or Zn 2p shell and out of the cell, while the valence electrons relax, without spin, and the atoms and the other core electrons are held. That cost less the 1s level's depth is set against its mean over eight O, or two atoms of that metal, drawn at random from the perfect cell, and the difference is added to the initial-state shift. A defect's cell is aligned with the perfect one on the levels of the half of the atoms that lie furthest from the defect. The atoms described are any hydroxyl's O, the nearest metal to any H on metal and, where electrons are trapped, the nearby metal or pair of metals whose spheres gain most s electrons in r²SCAN. Beside an H, those must also match the metals that hold the electrons in our DFT code. If that leaves no O or no metal, the most changed one is added, which is that within 4 Å whose 1s level the defect moves most, up or down. In, Ga and Zn count as bonded to O within 2.65, 2.35 and 2.5 Å, and to H within 2.45, 2.2 and 2.25, and H to O within 1.3.", "film's_making": "The film is modelled by 7 cubic, periodic and stoichiometric cells of 156 atoms, with no surface and no hydrogen of their own. A learned potential cooled each from a melt, at 10 K/ps from 1,900 to 700 K, at no pressure. 1 more of this film's cells was dropped for beginning to crystallise. r²SCAN relaxed the cells to zero pressure, though a cube keeps a shear stress of about 1 GPa, and aged them: it put a vacancy (neutral, and +2) or a proton at each O, or a hydride beside each metal atom, relaxed, undid that and relaxed again, and kept any form that was over 0.04 eV lower with no O–O or metal–metal bond. A wider search can still find lower ones. A sputtered or ALD film isn't made so, and its structure may differ.", "known_errors": "An initial-state shift can have the wrong sign beside a defect: in our first 450 or so defects, r²SCAN's hole added 0.4 to 1.0 eV at a hydroxyl, and took 0.3 to 1.0 eV from a metal with trapped electrons, 0.2 ± 0.1 from a hydride's metal and 0.1 ± 0.2 from an O beside a vacancy. Beside a charged defect that was alone, with no free carriers, the shifts would be roughly 0.2 eV higher for each positive charge and lower for each negative one, which can be 100% of them, and that isn't added. The few drawn atoms leave the zero of the shifts with a hole unsure by about 0.04 eV, or 8% of a shift of 0.5 eV. In five defects' cells, a cutoff of 600 eV or four k-points moved r²SCAN's shifts by at most 0.01 eV, or 2% of their mean size. Between gases, such shifts were within about 5% of those of PySCF with all electrons, though each metal had only two or three gases. No larger cell was tried, and no second code has repeated a film.", "lab_check": "Against hydroxyls' measured O 1s shifts in eight crystalline hydroxides and oxyhydroxides, r²SCAN's were 14% (0.16 eV) off on average, mostly too small, which passes our bar of 25%. LAK's and HSE06's were 12% off. In amorphous InGaZnO₄, ZnGa₂O₄ and ZnAl₂O₄, seven separations of O 1s from a metal's line, less the same in that metal's own oxide, were 92% (0.23 eV) off in r²SCAN, which misses that bar, though the sources themselves scatter by 0.1 to 0.3 eV. The shifts of metal–metal bonds in GaSe and InSe had the right sign and were 33% too small, but are too few for a test. No shift at a vacancy or a hydride was checked.", "series": "XPS shifts: single H atoms in oxygen vacancies in amorphous In–Zn oxide (In:Zn = 1:2)", "cell": {"name": "cell 3, site 97", "atoms_with_no_defect": "In24 Zn48 O84", "side_Å": 12.44, "film's_density_g/cm³": 6.17}, "charge": "+1", "hydrogen_is": "H on metal", "metals_about_the_vacant_site_in_the_perfect_film": "In2Zn2", "atoms_within_4_Å_of_the_defect_or_described_below,_by_their_numbers_in_this_cell,_xyz_in_Å": "the vacant site: -0.70 -0.41 0.16; H 155: 0.00 0.00 0.00; O 118: -2.45 -0.45 0.19; In 12: 1.72 -0.77 0.21; Zn 59: -1.38 -1.06 1.86; In 21: -1.34 1.29 -0.55; Zn 28: -2.05 -1.32 -1.50; O 139: 0.51 -1.79 1.78; O 78: 0.78 2.10 -1.48; O 121: 2.26 1.20 1.16; O 119: -1.27 0.17 -2.53; O 148: 2.15 -0.24 -1.82; Zn 42: 0.64 0.42 -2.74; O 103: -0.89 2.45 1.18; O 128: -1.27 -3.07 -1.13; O 73: 1.54 -2.71 -0.72; In 11: 1.19 3.01 0.59; O 115: -2.21 0.36 3.05; Zn 55: 0.88 -3.55 0.96; Zn 43: 2.79 1.64 -1.83; Zn 48: 2.03 0.96 3.06; Zn 37: -4.49 -0.26 -0.09; O 108: -1.35 -2.18 3.61; Zn 24: -1.39 2.15 3.08; O 93: -2.19 2.89 -1.62; In 5: 0.47 -3.20 -2.43", "about_this_form": ["The perfect film here is a lower form of the cell, to which the search for this defect led, though the drawn atoms are the first form's."], "atoms": [{"line": "O 1s of atom 118", "is": "the most changed O within 4 Å", "neighbours_(and_how_many_O_each_metal_has)": "Zn at 1.94 Å (4 O), Zn at 2.06 Å (4 O), Zn at 2.07 Å (4 O), In at 2.19 Å (5 O)", "from_the_defect_Å": 1.76, "in_the_perfect_film": "Zn at 1.95 Å (5 O), Zn at 1.96 Å (4 O), In at 2.09 Å (5 O), In at 2.34 Å (6 O)", "moved_from_there_Å": 1.74, "initial-state_shift_in_r²SCAN_eV": 0.22, "of_which_the_change_from_the_perfect_film_eV": 0.41, "shift_with_the_hole_eV": {"r²SCAN": 0.07, "LAK": 0.08, "HSE06": 0.08}}, {"line": "In 3d of atom 12", "is": "the nearest metal to an H on metal", "neighbours": "O at 2.14, 2.16, 2.20, 2.23 and 2.25 Å; H at 1.90 Å; nearest metal Zn at 3.00 Å", "from_the_defect_Å": 1.9, "in_the_perfect_film": "O at 2.12, 2.14, 2.17, 2.20, 2.26 and 2.33 Å; nearest metal Zn at 2.98 Å", "moved_from_there_Å": 0.21, "initial-state_shift_in_r²SCAN_eV": -0.19, "of_which_the_change_from_the_perfect_film_eV": 0.14, "shift_with_the_hole_eV": {"r²SCAN": -0.36, "LAK": -0.38, "HSE06": -0.38}}], "other_atoms_within_4_Å": {"columns": "the atom (and its neighbours), its distance from the defect in Å, its initial-state shift in r²SCAN, and the change in that from the perfect film, in eV", "rows": ["Zn 59 (4 O) 1.94 0.47 0.06", "In 21 (5 O and 1 H, was 5 O) 1.94 0.21 0.28", "Zn 28 (4 O, was 5 O) 2.33 0.10 0.23", "O 139 (In2Zn2) 2.44 0.06 0.17", "O 78 (In3Zn2) 2.69 -0.07 -0.10", "O 121 (In2Zn2) 2.81 0.03 -0.11", "O 119 (InZn3, was Zn4) 2.81 0.08 0.16", "O 148 (InZn3) 2.82 -0.23 0.08", "Zn 42 (4 O) 2.85 0.15 0.07", "O 103 (In2Zn2) 2.86 0.14 -0.20", "O 128 (In2Zn2) 3.01 0.25 0.07", "O 73 (In2Zn2, was In2Zn3) 3.20 -0.65 -0.04", "In 11 (6 O) 3.29 -0.11 -0.07", "O 115 (In2Zn2) 3.35 0.11 -0.16", "Zn 55 (4 O) 3.59 -0.19 -0.09", "Zn 43 (4 O, was 5 O) 3.71 0.06 0.21", "Zn 48 (4 O) 3.80 -0.07 -0.11", "Zn 37 (4 O) 3.80 -0.07 0.02", "O 108 (In2Zn2) 3.92 -0.26 -0.11", "Zn 24 (4 O) 3.94 -0.39 -0.09", "O 93 (In4) 3.97 -0.33 0.03", "In 5 (5 O) 3.98 -0.13 0.10"]}, "initial-state_shifts_in_r²SCAN_of_the_cell's_83_O": {"mean_change_from_the_perfect_film_of_the_12_within_4_Å_eV": 0.02, "greatest_eV": {"here": 0.66, "at_the_same_sites_in_the_perfect_film": 0.69}, "number_over_+0.8_eV": {"here": 0, "at_the_same_sites_in_the_perfect_film": 0}}, "rough_addition_to_the_shifts_beside_the_defect_if_it_were_alone,_with_no_background_or_free_carriers,_as_a_point_charge_in_the_film's_calculated_static_permittivity_eV": 0.19, "mean_seconds_for_one_hole_on_16_vCPUs,_with_the_last_two_starting_from_r²SCAN's_orbitals": {"the start in PBEsol": 193, "r²SCAN": 386, "LAK": 388, "HSE06": 1978}, "run_times": ["r²SCAN ground state, with core levels and field gradients, in VASP, 2 runs (156 atoms): 520 to 653 s each on 16 vCPUs (AMD EPYC).", "single points with a core hole in r²SCAN, then LAK, then HSE06, in VASP, 2 runs (156 atoms): 2,781 to 3,114 s each on 16 vCPUs (AMD EPYC, Intel Xeon).", "LAK ground state, with core levels and field gradients, in VASP (156 atoms): 333 s on 16 vCPUs (AMD EPYC).", "HSE06 ground state, with core levels and field gradients, in VASP (156 atoms): 2,548 s on 16 vCPUs (AMD EPYC)."]}